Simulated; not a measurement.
{"formula": "K2AlF5·H2O", "space_group": "Cmcm", "property": "self-trapping of a carrier as a small polaron", "of": {"carrier": "electron"}, "method": {"name": "r²SCAN supercell at one k-point, searched from several distortions in PBEsol, with the carrier's self-interaction avoided by taking its energy from an orbital of the distorted, neutral cell and its forces from a run with a twentieth of it", "program": "VASP 6.6.1, with our DFT code for the permittivities", "known_error": "In 34 cases in oxides and halides, of which only three were free holes, it agreed with measurement on whether a carrier traps itself."}, "notes": ["A starting distortion around a single atom was calculated for K, and for no other element.", "Only a few of the crystal's bonds and sites were distorted, so a trap elsewhere isn't ruled out.", "The remaining notes are on the crystal's structure and ground state.", "The gap in r²SCAN is typically 20 to 30% too narrow, by our tests."], "values": {"trapping_energy_eV": 0.0}, "structure": {"cell": {"a": 9.045, "b": 7.992, "c": 7.489}, "sites": [["K", "8g", 0.2161, 0.2809, 0.25], ["Al", "4a", 0, 0, 0], ["O", "4c", 0, 0.5315, 0.25], ["H", "8f", 0, 0.3938, 0.6474], ["F", "4c", 0, 0.0016, 0.25], ["F", "8e", 0.1967, 0, 0], ["F", "8f", 0, 0.2238, 0.5]], "relaxed_in": "r²SCAN", "starting_structure": "a measured one from the Crystallography Open Database"}, "ground_state": {"method": "r²SCAN", "program": "our DFT code", "energy_above_hull_meV_per_atom": 0, "magnetic_order": "none"}, "notes_on_the_results": {"notes": ["The supercell has 88 atoms, and its images lie 11.0 Å apart. In that cell, at one mean-value k-point, away from Γ, VASP relaxed two starting distortions with PBEsol, in which none bound the electron, and then the likeliest of them with r²SCAN. In r²SCAN, at that k-point, the undistorted cell's lowest empty orbital is 58% on K, 19% on F, 10% on O and 9% on Al, counting only what lies within spheres about the atoms, which would miss much of it if it is s-like.", "No self-trapped electron was found. From the likeliest starting structure it spread too far to count as localised in both functionals, even when the forces that it exerts on the atoms were artificially increased. So the trapping energy is given as 0. A large polaron, wider than the cell, isn't ruled out."]}, "run_times": {"this_property": ["Our DFT code, r²SCAN single point (22 atoms, 36 k-points): 26 s on 4 vCPUs (Intel Xeon).", "Our DFT code, r²SCAN DFPT Γ-point phonons, permittivity and Born charges with their ground state (22 atoms, 36 k-points, further k-points of its own for the field's response): 30 s on 16 vCPUs (AMD EPYC).", "pydefect, finite-size charge corrections, 2 runs: 2 s each on 4 vCPUs."]}}